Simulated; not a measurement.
{"formula": "Ag2GaCl6", "space_group": "C2/c", "property": "orbital make-up of the electronic states", "method": {"name": "r²SCAN+rVV10, with Löwdin's projections of the states", "program": "our DFT code", "known_error": "In our tests on 61 crystals, our DFT code and VASP agreed within 0.05 eV on a centre and 1 point on a share nine times in ten, but another choice of orbitals often changes a share by 10 to 60% of itself, and typically moves a centre by 0.1 eV, or by 0.3 for an early metal's d and 0.7 for a metal's p."}, "notes": ["Our DFT code projects the states on free atoms' orbitals, made orthogonal by Löwdin's method, and our own script averages over energy, so counts and shares are approximate.", "A shell's centre is the mean energy of the middle 80% of its filled states, over all its element's atoms, and its marks are the means around their 10% and 90% points. Its count includes its share of the bonds, so a formally empty shell has one too.", "Energies are from the Fermi level, and states are counted down to −12 eV, or −17 for Ga 4s, Ga 4p and Cl 3p. A shell may have gaps between its marks, so its centre is a mean and needn't be a level. Weight in a distant band can pull a mark far out, and the centre too.", "Densities of states are of both spins, and are converged to about 5%, except beside narrow peaks and in dips. Those at the Fermi level are averaged over about 0.1 eV, so beside a steep edge they take in its tail.", "The rest of the states lies in shells that aren't named, such as most elements' outer s, or in no orbital, as between the atoms. Most metals' empty p shells aren't projected on, so their neighbours' counts and shares take in part of that weight."], "caution": "The crystal's structure or ground state is in some doubt; see the notes after the results.", "structure": {"cell": {"a": 11.342, "b": 16.487, "c": 5.092, "beta": 115.86}, "sites": [["Ag", "8f", 0.1332, 0.095, 0.1193], ["Ga", "4e", 0, 0.664, 0.25], ["Cl", "8f", 0.1175, 0.0873, 0.6056], ["Cl", "8f", 0.1261, 0.2651, 0.1259], ["Cl", "8f", 0.1202, 0.4204, 0.6272]], "relaxed_in": "r²SCAN+rVV10", "starting_structure": "a calculated one from the Alexandria database"}, "values": {"filled_shells": {"Ag 4d": {"electrons_per_atom": 9.7, "centre_eV": -2.81, "lower_mark_eV": -4.5, "upper_mark_eV": -1.1}, "Ga 4s": {"electrons_per_atom": 0.9, "centre_eV": -8.84, "lower_mark_eV": -15.7, "upper_mark_eV": -5.8}, "Ga 4p": {"electrons_per_atom": 1.5, "centre_eV": null, "lower_mark_eV": null, "upper_mark_eV": -2.7}, "Cl 3p": {"electrons_per_atom": 5.4, "centre_eV": -2.78, "lower_mark_eV": -4.9, "upper_mark_eV": -1.0}}, "states_at_the_fermi_level_per_eV_per_atom": 0.35, "mean_states_per_eV_per_atom_in_ranges_from_the_fermi_level": {"−1.5 to 0 eV": 0.66, "−0.3 to 0 eV": 0.27, "0 to 0.3 eV": 0.37, "0 to 1.5 eV": 0.074}, "shares_at_the_fermi_level_percent": {"Cl 3p": 57, "Ag 4d": 40, "the rest": 2}, "states_at_the_fermi_level_per_eV_per_atom_of_its_element": {"Ag 4d": 0.64, "Ga 4s": 0.002, "Ga 4p": 0.007, "Cl 3p": 0.3}}, "ground_state": {"method": "r²SCAN+rVV10", "program": "our DFT code", "energy_above_hull_meV_per_atom": 0, "magnetic_order": "none"}, "notes_on_the_results": {"notes": ["Part of Ga 4p lies far down, among the s bands, which pull its lower mark down to −15.7 eV, and can pull its centre too, which comes out at −8.05 eV, so neither is given as a value.", "Within 1.5 eV of the Fermi level the density of states, per eV and atom and averaged over about 0.1 eV, is highest (1.42) at the lower end of that range. Within 1.5 eV of the Fermi level it is lowest (0.000) at the upper end of that range.", "The remaining notes are on the crystal's structure and ground state.", "The crystal's strongest bonds, judged by their lengths, formed layers before its relaxation, and now form a three-dimensional network.", "By the formula's charges, there are holes on its Ag or its anions, which r²SCAN+rVV10 may spread too far. So the real crystal may have moments or a gap, as most other salts with such holes do in our calculations."]}, "run_times": {"this_property": ["Our DFT code, r²SCAN+rVV10 single point with density of states (18 atoms, 128 k-points, 896-point k-mesh for the density of states): 2.4 min on 16 vCPUs (Intel Xeon)."]}}